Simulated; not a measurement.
{"formula": "MgNiGe2O6", "space_group": "C2/c", "property": "band gap", "method": {"name": "HSE06, without phonons or spin–orbit coupling", "program": "dft", "known_error": "In our tests on 44 magnetic insulators of 3d metals, HSE06 missed the measured gap, mostly an edge of absorption, by 0.7 eV on average, and was usually too wide."}, "notes": ["Whether the gap is direct is judged in the zone of the magnetic cell, which is twice as large as the crystal's primitive cell and folds its bands.", "Excitations within a partly filled d shell can absorb light far below this gap.", "The remaining notes are on the crystal's structure and ground state.", "r²SCAN+U can choose the wrong magnetic order, or give one to a crystal that really has none."], "values": {"band_gap_eV": 4.09, "gap_type": "direct", "least_direct_gap_eV": 4.09, "sizes_of_the_largest_moments_within_atomic_spheres_μB": {"Ni": 1.72}}, "structure": {"cell": {"a": 9.601, "b": 8.891, "c": 5.153, "beta": 100.7}, "sites": [["Mg", "4e", 0, 0.2328, 0.25], ["Ni", "4e", 0, 0.5913, 0.25], ["Ge", "8f", 0.199, 0.0947, 0.7936], ["O", "8f", 0.1162, 0.4095, 0.1306], ["O", "8f", 0.1173, 0.2439, 0.6186], ["O", "8f", 0.1383, 0.0704, 0.1017]], "relaxed_in": "r²SCAN+U (U = 2.4 eV on Ni)", "starting_structure": "a calculated one from the Materials Project"}, "ground_state": {"method": "r²SCAN+U", "program": "dft", "energy_above_hull_meV_per_atom": 13, "band_gap_eV": 3.03, "magnetic_order": "antiferromagnetic"}, "run_times": {"this_property": ["HSE06 single point with band energies (40 atoms, 16 k-points, bands at 5 k-points, spin-polarised): 2.0 min on 16 vCPUs (AMD EPYC)."]}}